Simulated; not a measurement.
{"formula": "Dy2Ti2O7", "space_group": "Fd-3m", "property": "large polarons", "method": {"name": "r²SCAN, by Fröhlich's model and Feynman's solution of it, from the band masses, the Born charges and the vibrations at Γ", "program": "our DFT code", "known_error": "In our tests on six simple semiconductors and halides, the electrons' coupling lay within 20% of the value that follows from measurements in five (listed by Devreese, arXiv:cond-mat/0004497) and was half of it in CuCl (whose measured phonon we took from memory), and holes, edges of d or f bands and compounds of Pb, Bi or Po weren't tested; none of those tests used our PAW files with 4f in the core."}, "notes": ["With 4f held in the core, the band edges are those of the other electrons, and the real crystal may have a 4f level between them.", "Masses are in electron masses, at the polar phonons' energy from each band edge, and α is the Fröhlich coupling. The model leaves out short-range forces, which can trap a carrier whatever its α.", "The remaining notes are on the crystal's structure and ground state.", "A real form can lie above another if it is made at high pressure or temperature. DFT can also misrank two forms, as r²SCAN puts rutile above anatase, and hcp Co above bcc.", "Dy is calculated as trivalent, with its 4f electrons held in the core, so their moment and levels are left out. Its PAW file is pslibrary's, regenerated with an added f projector that was set by agreement with VASP.", "The gap in r²SCAN is usually too narrow, but the 4f levels that are left out, above all Pr's and Tb's, can really lie inside a wide gap, and make the real one narrower still."], "caution": "Some of these results are doubtful; see the notes after them.", "structure": {"origin_choice": 2, "cell": {"a": 10.085}, "sites": [["Dy", "16c", 0, 0, 0], ["Ti", "16d", 0.5, 0.5, 0.5], ["O", "8a", 0.125, 0.125, 0.125], ["O", "48f", 0.4199, 0.125, 0.125]], "relaxed_in": "r²SCAN", "starting_structure": "a calculated one from the Materials Project"}, "values": {"electron_frohlich_coupling": 2.47, "electron_polaron_binding_meV": 201, "electron_polaron_mass_m_e": 2.2, "hole_frohlich_coupling": null, "hole_polaron_binding_meV": null, "hole_polaron_mass_m_e": null, "mean_longitudinal_polar_phonon_meV": 79}, "ground_state": {"method": "r²SCAN", "program": "our DFT code", "energy_above_hull_meV_per_atom": 14, "magnetic_order_without_4f_moments": "none"}, "notes_on_the_results": {"notes": ["ε∞ is 5.42 and ε₀ is 228, and 1/ε∞ − 1/ε₀, as a mean over directions, is 0.180. The longitudinal polar modes that screen most lie between 39 and 90 meV.", "Electrons, at Γ: the conductivity mass is 1.3, and α uses ⟨√m⟩² = 1.1, over 2 bands. Summed over the polar modes, α is 2.47, and with a mean phonon of 79 meV the length √(ħ/2mω) is 6.8 Å. The polaron is bound by 201 meV, and its mass is 2.2. The bands' mixing, which is left out, would make the polaron heavier.", "Holes, at X: the conductivity mass is 1.4, and α uses ⟨√m⟩² = 1.3, over 2 bands. Summed over the polar modes, α is 2.79, and with a mean phonon of 79 meV the length √(ħ/2mω) is 6.0 Å. The polaron is bound by 228 meV, and its mass is 2.5. The bands' mixing, which is left out, would make the polaron heavier. By direction and band, the masses run from about 0.68 to 2.8 or more, so one mass stands for them only roughly. The band is no ellipsoid, and by a rough estimate its warping could change the polaron's mass by over a fifth. None of these numbers for the holes counts as a value, since in r²SCAN another valley at Γ, or a flat stretch of the band, lies within 0.05 eV of their edge, and the model leaves that out.", "Each band within 0.12 eV of an edge is calculated out to 0.4 Å⁻¹ from it, and interpolated smoothly between the calculated directions. The conductivity mass is from the carriers' mean squared speed in those bands, by Boltzmann's weights. Their kT is set to two fifths of the phonons' energy, so that a parabolic band's current would be carried at that energy.", "For the coupling and the range of masses, a band is taken as a parabola in each direction, which understates α and the polaron's mass where it flattens further out. Where it doesn't reach the phonons' energy, the parabola is fitted where it comes nearest to that, and is rough. In the coupling, a split-off band counts by its Boltzmann factor at 300 K, or is left out if it's over 0.04 eV away and flat in some direction. A polaron's mass is the conductivity mass times the factor that Feynman's whole solution gives for the ellipsoid that best fits its band.", "The lowest vibration at Γ, at 18 cm⁻¹, is too near zero to tell whether the crystal would distort.", "The remaining notes are on the crystal's structure and ground state.", "The crystal lies 14 meV per atom above another structure of this formula, one from the Materials Project in space group P2_1."]}, "run_times": {"this_property": ["Our DFT code, r²SCAN DFPT Γ-point phonons, permittivity and Born charges with their ground state (22 atoms, 4×4×4 k-mesh, 6×6×6 k-mesh for the field's response in a reduced basis): 7.1 min on 16 vCPUs (AMD EPYC).", "Our DFT code, r²SCAN single point with band energies, 2 runs (22 atoms, 4×4×4 k-mesh): 8 s (bands at 56 k-points) and 9 s (bands at 49 k-points) on 16 vCPUs (AMD EPYC).", "Our DFT code, r²SCAN single point with band energies, 2 runs (22 atoms, 4×4×4 k-mesh, bands at 2 k-points): 10 s each on 4 vCPUs (AMD EPYC).", "Together these used 2.0 vCPU-hours."]}}